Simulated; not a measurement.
{"formula": "Lu3AlO6", "space_group": "R-3", "property": "lattice thermal conductivity", "of": {"temperature_K": 300}, "method": {"name": "the phonons' Boltzmann equation with three-phonon, four-phonon and isotope scattering, and wave-like tunnelling between branches, on forces from r²SCAN", "program": "The DFT code, phono3py 4.13 and FourPhonon 1.3, with our own scripts for the force constants", "known_error": "In our test of r²SCAN near 300 K on 44 crystals that are bonded in three dimensions, it lay typically 13% above single crystals' measured values and 50% above polycrystals', and one in ten was off by a factor of 2."}, "notes": ["The crystal is taken as perfectly ordered, and any mixing of its elements on one kind of site, as in a solid solution, would usually lower the conductivity, and greatly if their masses differ widely.", "The conductivity is a mean over directions, for the perfect lattice as it is at 0 K, whether or not that survives to this temperature.", "The force constants were fitted to the forces in 70 randomly displaced supercells, with Born charges found by perturbation theory with r²SCAN.", "The strongest bonds set the cubic forces' share, which says little of a loosely held atom.", "The carriers' medians are weighted by the heat that each mode carries, and that of the free path needn't be the product of the other two. These medians follow whichever modes still carry the heat, so more scattering can raise them.", "Branches are counted from the lowest at each wavevector.", "The phonons' mesh has 375 wavevectors, and a listed mode's share of the heat is that of all its equivalent wavevectors together. The modes nearest Γ also stand for the longer waves that the mesh misses, so their shares, and those of the lowest frequencies, depend on the mesh.", "Tunnelling between branches is in the conductivity, and is left out of the shares of the heat and of the medians.", "The grains' walls are taken to scatter every phonon. The values by axis within one grain have the bulk crystal's tunnelling.", "Wavevectors q are in the reciprocal axes of the conventional cell.", "The remaining notes are on the crystal's structure and ground state.", "The gap in r²SCAN is typically 20 to 30% too narrow, by our tests."], "values": {"conductivity_W_per_m_K": 11, "conductivity_by_axis_W_per_m_K": {"a": 12, "b": 12, "c": 11}, "isotopically_pure_conductivity_W_per_m_K": 11, "conductivity_in_100_nm_grains_W_per_m_K": 5.5, "conductivity_by_axis_within_one_100_nm_grain_W_per_m_K": {"a": 5.7, "b": 5.7, "c": 4.9}, "frequency_below_which_heat_is_carried_in_100_nm_grains_cm-1": {"50%": 73, "90%": 153}, "percent_of_heat_by_the_lowest_three_branches_in_100_nm_grains": 70, "lattice_thermal_diffusivity_mm2_per_s": 4.4, "isochoric_heat_capacity_MJ_per_m3_K": 2.59, "heat_carriers": {"median_free_path_nm": 130, "median_speed_km_per_s": 2.9, "median_lifetime_ps": 36, "percent_of_heat_capacity_that_carries_half_the_heat": 0.48}, "frequency_below_which_heat_is_carried_cm-1": {"50%": 56, "90%": 113}, "percent_of_heat_by_frequency_cm-1": {"0 to 40": 28, "40 to 60": 29, "60 to 80": 20, "80 to 100": 11, "100 to 120": 4, "120 to 140": 2, "140 to 160": 2, "over 160": 4}, "percent_of_heat_by_branch": {"1": 24, "2": 31, "3": 29, "4": 2, "5": 2, "6": 1, "7 to 60": 10}, "modes_that_carry_the_most_heat": [{"branch": 3, "at": "q = (1/5, 0, 0)", "equivalent_wavevectors": 6, "frequency_cm-1": 50, "speed_km_per_s": 5.7, "lifetime_ps": 55, "percent_of_heat": 8.5}, {"branch": 2, "at": "q = (1/5, 0, 0)", "equivalent_wavevectors": 6, "frequency_cm-1": 29, "speed_km_per_s": 3.4, "lifetime_ps": 110, "percent_of_heat": 5.9}, {"branch": 3, "at": "q = (0, 1/5, 1/5)", "equivalent_wavevectors": 6, "frequency_cm-1": 61, "speed_km_per_s": 5.5, "lifetime_ps": 48, "percent_of_heat": 5.5}, {"branch": 2, "at": "q = (1/5, 0, 1/5)", "equivalent_wavevectors": 6, "frequency_cm-1": 35, "speed_km_per_s": 3.3, "lifetime_ps": 87, "percent_of_heat": 3.7}, {"branch": 3, "at": "q = (1/5, 0, 1/5)", "equivalent_wavevectors": 6, "frequency_cm-1": 59, "speed_km_per_s": 5.4, "lifetime_ps": 31, "percent_of_heat": 3.4}, {"branch": 1, "at": "q = (1/5, 0, 0)", "equivalent_wavevectors": 6, "frequency_cm-1": 23, "speed_km_per_s": 2.7, "lifetime_ps": 90, "percent_of_heat": 3.1}, {"branch": 3, "at": "q = (0, 0, 1/5)", "equivalent_wavevectors": 2, "frequency_cm-1": 33, "speed_km_per_s": 5.1, "lifetime_ps": 95, "percent_of_heat": 3.0}, {"branch": 1, "at": "q = (1/5, 0, 1/5)", "equivalent_wavevectors": 6, "frequency_cm-1": 30, "speed_km_per_s": 2.8, "lifetime_ps": 96, "percent_of_heat": 3.0}], "heat_capacity_weighted_anharmonic_linewidth_percent_of_frequency": 1.5, "cubic_forces_at_classical_thermal_displacements_percent_of_harmonic": 13, "four_phonon_percent_of_heat_carrying_phonons_scattering": 2, "tunnelling_percent_of_conductivity": 4}, "structure": {"cell": {"a": 9.06, "c": 10.428}, "sites": [["Lu", "18f", 0.0418, 0.2679, 0.2034], ["Al", "3a", 0, 0, 0], ["Al", "3b", 0, 0, 0.5], ["O", "18f", 0.0274, 0.1818, 0.8888], ["O", "18f", 0.0272, 0.1975, 0.4028]], "relaxed_in": "r²SCAN", "starting_structure": "a calculated one from the Materials Project"}, "ground_state": {"method": "r²SCAN", "program": "dft", "energy_above_hull_meV_per_atom": 33, "magnetic_order": "none"}, "notes_on_the_results": {"notes": ["The conductivity would be 2% higher without four-phonon scattering, and unchanged in the relaxation-time approximation.", "Our own correction for the longest sound waves, which phono3py's mesh samples poorly, gives 17% of the conductivity.", "Tunnelling isn't calculated again for the mean values without four-phonon scattering, with one isotope of each element and in grains, but is held at 0.41 W/(m K).", "By the fitted force constants, the lowest optical mode at Γ is 96 cm⁻¹, with 91% of its kinetic energy on Lu; and the lowest mode of the waves that double the cell, at q = (1/2, 0, 1/2), is 68 cm⁻¹, with 88% of its kinetic energy on Lu.", "A separate calculation of its harmonic spectrum, by frozen waves, found no imaginary mode at its own wavevectors."]}, "run_times": {"this_property": ["Drawing of randomly displaced supercells: 2 s on 4 vCPUs (Intel Xeon).", "r²SCAN single point, 68 runs: from 11 s (80 atoms, 4 k-points) to 49 s (100 atoms, 2×2×2 k-mesh) on 16 vCPUs (AMD EPYC), summing to 23 min.", "r²SCAN single point, 6 runs (60 atoms, 4 k-points): 22 to 26 s each on 4 vCPUs (AMD EPYC), summing to 2.4 min.", "r²SCAN DFPT permittivity and Born charges with their ground state (20 atoms, 54 k-points, further k-points of its own for the field's response): 21 s on 4 vCPUs (AMD EPYC 9R45).", "phono3py and FourPhonon, phonon Boltzmann transport with three-phonon scattering and randomly sampled four-phonon processes, after a fit of force constants to given forces (20 atoms, 375 three-phonon q-points): 4.8 min on 16 vCPUs (AMD EPYC).", "Together these used 7.7 vCPU-hours."]}}